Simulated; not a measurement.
{"formula": "TaNbRh2Sn2", "space_group": "Pm", "property": "Mössbauer parameters", "of": {"nucleus": "119Sn"}, "method": {"name": "r²SCAN", "program": "dft", "known_error": "In our tests its isomer shifts missed 27 measured ones by 0.12 mm/s on average, and its splittings were typically a quarter off, and too large for tin(II)."}, "notes": ["The parameters are for atoms at rest. Velocities are for the γ ray of 23.87 keV. The splitting has the sign of eQVzz, for the excited level's tabulated quadrupole moment Q of −132 mb (Stone, IAEA, INDC(NDS)-0833, 2021). A site's number counts its element's sites in the structure's order.", "The isomer shift is against CaSnO₃ or SnO₂, from the density at the nucleus by a straight line that is fitted to the measured shifts of 27 sites. How well it ranks similar crystals hasn't been tested.", "Spin–orbit coupling is left out, which can move the gradients at and beside Ta and Sn. In our tests it moved some heavy elements' by next to nothing, and Bi's in Bi₂Se₃ by over half.", "The remaining notes are on the crystal's structure and ground state.", "In an intermetallic compound, boride, carbide or silicide of a transition metal, the gap in r²SCAN can be too wide as well as too narrow."], "values": {"sites": {"Sn1": {"isomer_shift_mm_per_s": 1.45, "quadrupole_splitting_mm_per_s": -0.06, "Vzz_1e21_V_per_m2": 0.76, "asymmetry": 0.17, "Vzz_axis": "at 54° to its shortest bond (to Rh)"}, "Sn2": {"isomer_shift_mm_per_s": 1.43, "quadrupole_splitting_mm_per_s": -0.07, "Vzz_1e21_V_per_m2": 0.79, "asymmetry": 0.31, "Vzz_axis": "at 59° to its shortest bond (to Rh)"}, "Sn3": {"isomer_shift_mm_per_s": 1.47, "quadrupole_splitting_mm_per_s": 0.05, "Vzz_1e21_V_per_m2": -0.59, "asymmetry": 0.41, "Vzz_axis": "along b"}, "Sn4": {"isomer_shift_mm_per_s": 1.43, "quadrupole_splitting_mm_per_s": 0.06, "Vzz_1e21_V_per_m2": -0.7, "asymmetry": 0.29, "Vzz_axis": "towards a neighbouring Rh"}, "Sn5": {"isomer_shift_mm_per_s": 1.4, "quadrupole_splitting_mm_per_s": -0.04, "Vzz_1e21_V_per_m2": 0.5, "asymmetry": 0.48, "Vzz_axis": "along a"}, "Sn6": {"isomer_shift_mm_per_s": 1.45, "quadrupole_splitting_mm_per_s": 0.06, "Vzz_1e21_V_per_m2": -0.74, "asymmetry": 0.61, "Vzz_axis": "at 27° to its shortest bond (to Rh)"}, "Sn7": {"isomer_shift_mm_per_s": 1.41, "quadrupole_splitting_mm_per_s": 0.06, "Vzz_1e21_V_per_m2": -0.75, "asymmetry": 0.04, "Vzz_axis": "at 55° to its shortest bond (to Rh)"}, "Sn8": {"isomer_shift_mm_per_s": 1.43, "quadrupole_splitting_mm_per_s": 0.06, "Vzz_1e21_V_per_m2": -0.74, "asymmetry": 0.11, "Vzz_axis": "towards a neighbouring Rh"}}, "mean_isomer_shift_mm_per_s": 1.43}, "structure": {"cell": {"a": 8.712, "b": 4.356, "c": 13.07, "beta": 109.47}, "sites": [["Ta", "1a", 0, 0, 0], ["Ta", "1a", 0.2499, 0, 0.4999], ["Ta", "1a", 0.5001, 0, 0.0001], ["Ta", "1b", 0.125, 0.5, 0.7499], ["Nb", "1a", 0.7501, 0, 0.5002], ["Nb", "1b", 0.375, 0.5, 0.2501], ["Nb", "1b", 0.6252, 0.5, 0.7502], ["Nb", "1b", 0.8751, 0.5, 0.25], ["Rh", "1a", 0.1876, 0, 0.875], ["Rh", "1a", 0.4368, 0, 0.3755], ["Rh", "1a", 0.6879, 0, 0.8758], ["Rh", "1a", 0.9386, 0, 0.3754], ["Rh", "1b", 0.0622, 0.5, 0.1242], ["Rh", "1b", 0.3115, 0.5, 0.6248], ["Rh", "1b", 0.562, 0.5, 0.1242], ["Rh", "1b", 0.8138, 0.5, 0.6256], ["Sn", "1a", 0.1249, 0, 0.2497], ["Sn", "1a", 0.3751, 0, 0.75], ["Sn", "1a", 0.625, 0, 0.25], ["Sn", "1a", 0.8752, 0, 0.7504], ["Sn", "1b", 0.2499, 0.5, 0.9997], ["Sn", "1b", 0.5002, 0.5, 0.5004], ["Sn", "1b", 0.75, 0.5, 1.0001], ["Sn", "1b", 1.0001, 0.5, 0.5001]], "relaxed_in": "r²SCAN", "starting_structure": "a calculated one from the Open Quantum Materials Database"}, "ground_state": {"method": "r²SCAN", "program": "dft", "energy_above_hull_meV_per_atom": 0, "magnetic_order": "none"}, "notes_on_the_results": {"notes": ["By Löwdin's projections, Sn1's valence shell holds 1.31 s and 3.02 p electrons, of which the p orbital along the axis of Vzz holds 1.01 electrons, and the two across it 1.01 each on average; Sn2's valence shell holds 1.32 s and 3.05 p electrons, of which the p orbital along the axis of Vzz holds 1.01 electrons, and the two across it 1.02 each on average; Sn7's valence shell holds 1.31 s and 3.04 p electrons, of which the p orbital along the axis of Vzz holds 1.01 electrons, and the two across it 1.01 each on average. These counts move charge from anions to cations, so they compare only between sites with like neighbours, and to about 0.03 electron. In our tests an imbalance of under 0.2 electron followed the gradient poorly. In a few test crystals an s electron was worth about +3.6 mm/s of shift, and a p electron −0.4."]}, "run_times": {"this_property": ["r²SCAN single point with electric field gradients (24 atoms, 100 k-points): 43 s on 16 vCPUs (AMD EPYC).", "r²SCAN single point (24 atoms, 100 k-points): 56 s on 16 vCPUs (AMD EPYC).", "Together these used 26 vCPU-minutes."]}}